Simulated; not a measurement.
{"material": "amorphous Si₄₂N₃₁H₂₇ at 2.262 g/cm³", "family": "covalent amorphous films", "design": {"base": "Si", "second": "H", "second_percent": 27, "third": "N", "third_percent": 31, "fourth": null, "fourth_percent": 0, "packing": 89}, "nominal_atomic_percent": {"H": 27.0, "N": 31.0, "Si": 42.0}, "method": "One cell of this glass, which learned potentials quenched from the melt and DFT then relaxed. One cell's values scatter about the glass's. Springs hindered gas molecules from forming while it was hot, and where there is Si they also hinder any O from bonding to C or H. The density is an input. So fast a quench leaves far more dangling bonds than a real film has, and the composition may really crystallise or unmix. VASP then calculated the cells in r²SCAN+rVV10 at one k-point, without spin. A cell counts as relaxed if no force is over 0.15 eV/Å. A learned potential proposes how the ions follow a strain or a field, and directions in which it slides are pinned. That can leave one cell's modulus a fifth too high. The moduli are Voigt's averages, an upper bound. Neighbours are counted within 0.4 Å of the sum of their covalent radii but not across four-membered rings, and their means are over the atoms other than hydrogen. The mean bond length averages each kind of bond's median, and leaves out bonds to hydrogen. The formation energy is from the elements' crystals and molecules, whose runs had their own cutoff and k-meshes, with no correction. The electrons' responses are plain r²SCAN's. The spectrum is of independent electrons on a finer mesh, with the empty bands raised by HSE06's shift. The index is at 633 nm, from ε∞ in a finite field, with that spectrum's dispersion. A defect's absorption can pull a cell's index below √ε∞.", "check_against_measurements": {"summary": "Against measurements on deposited films, at their measured densities, this method's mean error, and its root-mean-square error in a change, were: Young's modulus 15% high and 31% (9 cases, and 4 with no value); index 31% high and 76% (10 cases, and 7 with no value); dielectric constant κ 4% low and 23% (13 cases, and 1 with no value). Over amorphous materials of all sorts, they were 1% high and 2% for 50 bond lengths, and 1% high and 13% for 53 coordination numbers. The index did no better than predicting no change. No formation energy or thermal conductivity was compared.", "properties": {"Young's modulus": {"bar": "missed, with an error in a change of 31%, against a bar of 22% and 143% for predicting no change", "least_change_taken_as_resolved": "37%"}, "dielectric constant κ": {"bar": "missed, with an error in a change of 23%, against a bar of 15% and 40% for predicting no change", "least_change_taken_as_resolved": "27%"}, "mean bond length": {"bar": "missed, with an error in a change of 2.7% among films, against a bar of 2% and 22% for predicting no change", "least_change_taken_as_resolved": "4%"}, "mean coordination number": {"bar": "missed, with an error in a change of 13% (15% among films), against a bar of 10% and 69% for predicting no change", "least_change_taken_as_resolved": "17%"}}, "failed": {"refractive index": "an error in a change of 76%, against a bar of 3.5% and 18% for predicting no change"}}, "atoms_in_the_cell": {"H": 33, "N": 39, "Si": 52}, "density_g_per_cm3": 2.262, "youngs_modulus_gpa": 112.49, "mean_coordination": 3.615, "mean_bond_length_angstrom": 1.898, "formation_energy_ev_per_atom": -0.516, "pressure_gpa": -0.561, "bulk_modulus_gpa": 69.76, "shear_modulus_gpa": 45.681, "failures": [], "structure_from_the_learned_potential": {"cubic_cell_side_angstrom": 11.441, "positions_angstrom": {"H": [[8.021, 3.972, 6.277], [5.566, 8.538, 3.97], [8.755, 11.26, 7.465], [0.586, 6.573, 3.75], [8.195, 6.06, 6.506], [2.663, 8.579, 9.016], [0.74, 0.504, 3.025], [8.41, 7.588, 5.056], [3.097, 11.255, 5.337], [7.823, 9.602, 3.377], [2.271, 10.752, 7.69], [6.585, 8.044, 1.905], [9.311, 10.671, 5.232], [1.797, 9.797, 0.574], [6.769, 9.449, 5.739], [7.815, 10.625, 9.68], [11.173, 9.733, 0.156], [3.137, 10.581, 10.187], [8.312, 1.745, 6.631], [8.431, 6.51, 10.769], [2.343, 7.688, 1.407], [10.08, 7.397, 3.414], [5.479, 6.437, 6.267], [10.763, 1.627, 0.733], [6.862, 3.366, 11.107], [4.488, 0.072, 0.733], [1.366, 11.357, 0.859], [3.802, 3.832, 3.526], [2.152, 1.77, 10.488], [0.106, 7.714, 1.593], [4.21, 2.574, 0.895], [9.251, 9.795, 1.431], [1.022, 8.398, 10.569]], "N": [[1.527, 2.36, 7.138], [6.018, 4.323, 4.726], [2.852, 6.989, 6.557], [0.684, 3.722, 9.596], [0.572, 7.512, 8.255], [10.6, 2.203, 5.575], [1.782, 3.496, 0.877], [5.92, 11.203, 4.146], [8.454, 3.272, 1.629], [7.769, 0.539, 2.247], [5.793, 2.346, 2.817], [8.171, 2.558, 4.187], [4.163, 9.531, 5.934], [9.383, 4.093, 10.425], [11.112, 3.846, 3.017], [8.5, 1.54, 10.535], [8.813, 10.083, 0.559], [4.354, 1.92, 5.283], [11.134, 1.707, 11.232], [8.839, 5.171, 4.021], [2.955, 7.606, 3.919], [9.777, 5.662, 1.391], [3.469, 4.018, 6.127], [1.953, 10.595, 1.175], [4.286, 9.31, 1.932], [11.153, 6.268, 10.82], [2.167, 0.243, 5.35], [1.4, 5.12, 7.303], [1.674, 2.604, 4.349], [10.235, 10.982, 9.523], [1.227, 9.061, 5.965], [10.15, 4.806, 7.778], [3.433, 0.593, 3.011], [11.334, 11.423, 6.979], [10.774, 6.699, 5.856], [9.855, 8.395, 9.847], [10.383, 2.092, 8.497], [10.002, 9.043, 7.214], [8.842, 11.438, 4.769]], "Si": [[3.535, 7.786, 2.294], [1.968, 6.03, 3.796], [4.921, 10.106, 7.556], [1.086, 4.549, 2.097], [7.159, 0.419, 10.203], [7.345, 10.967, 0.893], [1.904, 0.968, 3.772], [5.912, 9.206, 1.251], [1.814, 3.641, 8.293], [0.096, 3.351, 4.648], [6.665, 8.674, 8.365], [2.551, 5.405, 5.932], [7.739, 4.105, 4.851], [11.375, 8.106, 6.732], [5.227, 3.983, 3.173], [11.342, 1.697, 7.076], [1.082, 2.686, 10.948], [9.0, 1.603, 5.34], [11.401, 6.314, 1.114], [10.049, 10.663, 7.812], [11.41, 7.65, 9.866], [8.291, 3.063, 11.307], [3.778, 9.459, 9.467], [5.669, 6.194, 10.81], [9.502, 6.723, 4.585], [3.814, 3.758, 9.407], [8.978, 8.139, 8.368], [5.069, 3.428, 5.912], [7.606, 11.029, 3.674], [2.843, 8.357, 5.531], [3.485, 3.768, 0.393], [9.558, 5.657, 11.131], [11.248, 5.118, 6.445], [4.899, 1.155, 3.809], [5.586, 6.671, 7.729], [10.087, 1.177, 9.943], [5.729, 0.778, 8.41], [5.69, 8.503, 10.484], [2.688, 2.442, 5.761], [4.704, 5.594, 1.453], [8.74, 5.854, 7.871], [5.739, 3.096, 8.158], [9.969, 9.827, 10.769], [10.463, 3.733, 9.084], [2.048, 6.669, 8.073], [9.512, 4.428, 2.53], [3.933, 6.055, 9.267], [6.808, 5.101, 8.934], [3.546, 10.885, 1.695], [1.366, 10.703, 6.523], [5.564, 9.669, 4.904], [7.529, 2.178, 2.633]]}}, "structure_relaxed_by_dft": {"cubic_cell_side_angstrom": 11.441, "positions_angstrom": {"H": [[8.091, 3.951, 6.289], [5.621, 8.474, 3.948], [8.76, 11.277, 7.359], [0.544, 6.539, 3.787], [8.169, 6.054, 6.52], [2.772, 8.419, 9.029], [0.738, 0.468, 3.057], [8.401, 7.599, 5.075], [3.119, 11.221, 5.356], [7.866, 9.58, 3.316], [2.306, 10.715, 7.723], [6.665, 8.071, 1.896], [9.249, 10.657, 5.242], [1.818, 9.709, 0.613], [6.809, 9.419, 5.718], [7.596, 10.856, 9.409], [11.178, 9.776, 0.129], [3.005, 10.47, 10.172], [8.276, 1.716, 6.607], [8.406, 6.557, 10.801], [2.404, 7.614, 1.334], [10.093, 7.424, 3.411], [5.525, 6.5, 6.26], [10.755, 1.552, 0.731], [6.831, 3.463, 11.13], [4.469, 0.04, 0.723], [1.302, 11.223, 1.006], [3.809, 3.86, 3.511], [2.148, 1.746, 10.538], [0.179, 7.717, 1.612], [4.235, 2.525, 0.851], [9.166, 9.725, 1.376], [1.07, 8.436, 10.556]], "N": [[1.521, 2.361, 7.15], [6.045, 4.295, 4.746], [2.849, 6.983, 6.54], [0.691, 3.716, 9.606], [0.592, 7.522, 8.246], [10.594, 2.203, 5.593], [1.786, 3.504, 0.887], [5.942, 11.164, 4.101], [8.447, 3.314, 1.631], [7.794, 0.551, 2.203], [5.809, 2.336, 2.829], [8.207, 2.565, 4.167], [4.181, 9.5, 5.883], [9.39, 4.143, 10.438], [11.128, 3.859, 3.026], [8.43, 1.608, 10.515], [8.773, 10.079, 0.502], [4.385, 1.911, 5.28], [11.075, 1.733, 11.224], [8.856, 5.185, 4.029], [2.928, 7.565, 3.89], [9.808, 5.675, 1.4], [3.484, 3.989, 6.147], [1.958, 10.49, 1.242], [4.325, 9.267, 1.936], [11.161, 6.309, 10.832], [2.211, 0.261, 5.392], [1.416, 5.11, 7.308], [1.678, 2.581, 4.373], [10.124, 11.013, 9.501], [1.248, 9.067, 5.962], [10.167, 4.83, 7.785], [3.444, 0.557, 3.024], [11.364, 11.432, 7.019], [10.782, 6.7, 5.854], [9.892, 8.415, 9.821], [10.367, 2.121, 8.505], [10.016, 9.054, 7.202], [8.87, 11.433, 4.711]], "Si": [[3.562, 7.734, 2.268], [1.935, 6.033, 3.825], [4.94, 10.185, 7.537], [1.094, 4.557, 2.106], [7.019, 0.556, 10.187], [7.331, 11.004, 0.829], [1.921, 0.948, 3.784], [5.951, 9.204, 1.236], [1.84, 3.626, 8.311], [0.108, 3.339, 4.659], [6.676, 8.725, 8.369], [2.579, 5.38, 5.944], [7.769, 4.104, 4.867], [11.387, 8.114, 6.727], [5.252, 3.974, 3.182], [11.339, 1.708, 7.104], [1.062, 2.669, 10.963], [8.998, 1.585, 5.326], [11.424, 6.326, 1.129], [10.031, 10.681, 7.786], [0.007, 7.678, 9.865], [8.265, 3.127, 11.303], [3.784, 9.446, 9.43], [5.661, 6.213, 10.792], [9.502, 6.747, 4.583], [3.839, 3.765, 9.408], [8.985, 8.154, 8.353], [5.093, 3.403, 5.944], [7.631, 11.01, 3.615], [2.858, 8.349, 5.513], [3.505, 3.736, 0.392], [9.556, 5.712, 11.141], [11.261, 5.118, 6.452], [4.925, 1.125, 3.812], [5.612, 6.699, 7.734], [10.01, 1.209, 9.938], [5.094, 0.935, 8.811], [5.698, 8.519, 10.471], [2.705, 2.387, 5.783], [4.733, 5.573, 1.444], [8.754, 5.882, 7.876], [5.78, 3.111, 8.206], [9.959, 9.845, 10.747], [10.465, 3.762, 9.102], [2.064, 6.68, 8.069], [9.518, 4.442, 2.534], [3.945, 6.045, 9.233], [6.829, 5.117, 8.922], [3.557, 10.838, 1.707], [1.391, 10.7, 6.558], [5.598, 9.621, 4.873], [7.545, 2.182, 2.621]]}}, "run_times": ["melt and quenches on learned NEPs in LAMMPS, and an anneal on PET-MAD-S 1.6, 6 runs (121 to 124 atoms): 5,898 to 7,524 s each on 4 vCPUs (AMD EPYC).", "r²SCAN+rVV10 relaxation in VASP, 6 runs (121 to 124 atoms): 690 to 1,413 s each on 16 vCPUs (AMD EPYC).", "r²SCAN response to a field in VASP, 4 runs (121 to 124 atoms): 1,044 to 2,137 s each on 16 vCPUs (AMD EPYC).", "r²SCAN+rVV10 force constants in VASP, 4 runs (121 to 124 atoms): 613 to 858 s each on 16 vCPUs (AMD EPYC).", "r²SCAN+rVV10 elastic constants in VASP, 6 runs (121 to 124 atoms): 818 to 1,350 s each on 16 vCPUs (AMD EPYC).", "HSE06 levels in VASP, 4 runs (121 to 124 atoms): 122 to 130 s each on 16 vCPUs (AMD EPYC).", "r²SCAN optical spectrum in VASP, 4 runs (121 to 124 atoms): 378 to 718 s each on 16 vCPUs (AMD EPYC)."]}